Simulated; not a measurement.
{"series": "A metal's adatom takes a ligand from the terrace and desorbs (the metal and its face: Al on RuAl(110); the element that it takes: F; its other ligands, which are O atoms: 0; the atoms of that element on the cell's terrace: 1)", "what_changes": "the atoms of that element that it already has", "about": "These values are gathered from the members' own records, and the series may have further members that aren't given here. A pair of members is compared in the methods that have both. The methods disagree on it if two put it in opposite orders, each by more than any stated margin, and it's otherwise too close to tell if one is within that margin. Signs are counted likewise. A percentage is null where the mean size is within the margin. Agreement between methods doesn't show that they're right.", "quantities": [{"quantity": "the barrier to the ligand's uptake, from the lowest earlier minimum, in eV", "methods_and_checks": ["Plane-wave PAW DFT on slabs in the DFT code, with no zero-point terms. A learned potential proposed the structures, r²SCAN+rVV10 converged them, and any other method is a single point on those. This sort of step hasn't been checked against measurements. In a related check of 14 measured bonds of H, O, Cl and I atoms to metals, r²SCAN+rVV10 overbound by a mean 12% (28% in the four with a halogen), where RPBE erred by 5%. RPBE has no dispersion term, so can put a state that dispersion binds, as it does a large adsorbed molecule, far too high. The methods' agreement is therefore also counted without it. Each member's path starts from just one arrangement. So a difference of several tenths of an eV, or as much as a barrier itself, may only reflect the side from which the ligand comes, or a missed path."], "members": [{"member": "1", "note": "Its own record lists a doubt.", "r²SCAN+rVV10": 0.09, "rev-vdW-DF2": 0.0, "RPBE": -0.04}, {"member": "2", "note": "Its own record lists a doubt. Its saddle is very loose, or another motion's. The barrier's saddle is that of the approach across the terrace, with the new bond's atoms still 4.4 Å apart. The new bond forms over another saddle than the barrier's, which r²SCAN+rVV10 puts at +0.15 eV from the surface before the step.", "r²SCAN+rVV10": 0.22, "rev-vdW-DF2": 0.09, "RPBE": 0.04}], "agreement": {"margin": 0.03, "all methods but RPBE": {"on_each_member's_sign": {"agree": 1, "disagree": 0, "too_close_to_tell": 1}, "on_each_pair's_order": {"agree": 1, "disagree": 0}}, "all methods": {"on_each_member's_sign": {"agree": 1, "disagree": 1}, "on_each_pair's_order": {"agree": 1, "disagree": 0}}, "rev-vdW-DF2 against r²SCAN+rVV10": {"on_each_member's_sign": {"agree": 1, "disagree": 0, "too_close_to_tell": 1}, "on_each_pair's_order": {"agree": 1, "disagree": 0}, "mean_difference": -0.11, "mean_absolute_difference_as_percent_of_the_mean_size": 71.0, "mean_absolute_difference_in_changes_between_members_as_percent_of_their_mean_size": 30.8}, "RPBE against r²SCAN+rVV10": {"on_each_member's_sign": {"agree": 1, "disagree": 1}, "on_each_pair's_order": {"agree": 1, "disagree": 0}, "mean_difference": -0.155, "mean_absolute_difference_as_percent_of_the_mean_size": 100.0, "mean_absolute_difference_in_changes_between_members_as_percent_of_their_mean_size": 38.5}}}, {"quantity": "the reaction energy of the ligand's uptake, to the lowest adsorbed product found, in eV", "methods_and_checks": ["Plane-wave PAW DFT on slabs in the DFT code, with no zero-point terms. A learned potential proposed the structures, r²SCAN+rVV10 converged them, and any other method is a single point on those. This sort of step hasn't been checked against measurements. In a related check of 14 measured bonds of H, O, Cl and I atoms to metals, r²SCAN+rVV10 overbound by a mean 12% (28% in the four with a halogen), where RPBE erred by 5%. RPBE has no dispersion term, so can put a state that dispersion binds, as it does a large adsorbed molecule, far too high. The methods' agreement is therefore also counted without it."], "members": [{"member": "1", "note": "Its own record lists a doubt.", "r²SCAN+rVV10": -0.34, "rev-vdW-DF2": -0.46, "RPBE": -0.53}, {"member": "2", "note": "Its own record lists a doubt.", "r²SCAN+rVV10": -0.43, "rev-vdW-DF2": -0.45, "RPBE": -0.57}], "agreement": {"margin": 0.03, "all methods but RPBE": {"on_each_member's_sign": {"agree": 2, "disagree": 0}, "on_each_pair's_order": {"agree": 0, "disagree": 0, "too_close_to_tell": 1}}, "all methods": {"on_each_member's_sign": {"agree": 2, "disagree": 0}, "on_each_pair's_order": {"agree": 0, "disagree": 0, "too_close_to_tell": 1}}, "rev-vdW-DF2 against r²SCAN+rVV10": {"on_each_member's_sign": {"agree": 2, "disagree": 0}, "on_each_pair's_order": {"agree": 0, "disagree": 0, "too_close_to_tell": 1}, "mean_difference": -0.07, "mean_absolute_difference_as_percent_of_the_mean_size": 18.2, "mean_absolute_difference_in_changes_between_members_as_percent_of_their_mean_size": 111.1}, "RPBE against r²SCAN+rVV10": {"on_each_member's_sign": {"agree": 2, "disagree": 0}, "on_each_pair's_order": {"agree": 1, "disagree": 0}, "mean_difference": -0.165, "mean_absolute_difference_as_percent_of_the_mean_size": 42.9, "mean_absolute_difference_in_changes_between_members_as_percent_of_their_mean_size": 55.6}}}, {"quantity": "the desorption energy of the lowest adsorbed product found, in eV", "methods_and_checks": ["Plane-wave PAW DFT on slabs in the DFT code, with no zero-point terms. A learned potential proposed the structures, r²SCAN+rVV10 converged them, and any other method is a single point on those. This sort of step hasn't been checked against measurements. In a related check of 14 measured bonds of H, O, Cl and I atoms to metals, r²SCAN+rVV10 overbound by a mean 12% (28% in the four with a halogen), where RPBE erred by 5%. RPBE has no dispersion term, so can put a state that dispersion binds, as it does a large adsorbed molecule, far too high. The methods' agreement is therefore also counted without it."], "members": [{"member": "1", "note": "Its own record lists a doubt.", "r²SCAN+rVV10": 3.41, "rev-vdW-DF2": 3.17, "RPBE": 2.59}, {"member": "2", "note": "Its own record lists a doubt.", "r²SCAN+rVV10": 1.91, "rev-vdW-DF2": 1.62, "RPBE": 0.9}], "agreement": {"margin": 0.03, "all methods but RPBE": {"on_each_member's_sign": {"agree": 2, "disagree": 0}, "on_each_pair's_order": {"agree": 1, "disagree": 0}}, "all methods": {"on_each_member's_sign": {"agree": 2, "disagree": 0}, "on_each_pair's_order": {"agree": 1, "disagree": 0}}, "rev-vdW-DF2 against r²SCAN+rVV10": {"on_each_member's_sign": {"agree": 2, "disagree": 0}, "on_each_pair's_order": {"agree": 1, "disagree": 0}, "mean_difference": -0.265, "mean_absolute_difference_as_percent_of_the_mean_size": 10.0, "mean_absolute_difference_in_changes_between_members_as_percent_of_their_mean_size": 3.3}, "RPBE against r²SCAN+rVV10": {"on_each_member's_sign": {"agree": 2, "disagree": 0}, "on_each_pair's_order": {"agree": 1, "disagree": 0}, "mean_difference": -0.915, "mean_absolute_difference_as_percent_of_the_mean_size": 34.4, "mean_absolute_difference_in_changes_between_members_as_percent_of_their_mean_size": 12.7}}}, {"quantity": "the reaction energy, to the product in the gas, in eV", "methods_and_checks": ["Plane-wave PAW DFT on slabs in the DFT code, with no zero-point terms. A learned potential proposed the structures, r²SCAN+rVV10 converged them, and any other method is a single point on those. This sort of step hasn't been checked against measurements. In a related check of 14 measured bonds of H, O, Cl and I atoms to metals, r²SCAN+rVV10 overbound by a mean 12% (28% in the four with a halogen), where RPBE erred by 5%. RPBE has no dispersion term, so can put a state that dispersion binds, as it does a large adsorbed molecule, far too high. The methods' agreement is therefore also counted without it."], "members": [{"member": "1", "note": "Its own record lists a doubt.", "r²SCAN+rVV10": 3.07, "rev-vdW-DF2": 2.71, "RPBE": 2.06}, {"member": "2", "note": "Its own record lists a doubt.", "r²SCAN+rVV10": 1.48, "rev-vdW-DF2": 1.17, "RPBE": 0.33}], "agreement": {"margin": 0.03, "all methods but RPBE": {"on_each_member's_sign": {"agree": 2, "disagree": 0}, "on_each_pair's_order": {"agree": 1, "disagree": 0}}, "all methods": {"on_each_member's_sign": {"agree": 2, "disagree": 0}, "on_each_pair's_order": {"agree": 1, "disagree": 0}}, "rev-vdW-DF2 against r²SCAN+rVV10": {"on_each_member's_sign": {"agree": 2, "disagree": 0}, "on_each_pair's_order": {"agree": 1, "disagree": 0}, "mean_difference": -0.335, "mean_absolute_difference_as_percent_of_the_mean_size": 14.7, "mean_absolute_difference_in_changes_between_members_as_percent_of_their_mean_size": 3.1}, "RPBE against r²SCAN+rVV10": {"on_each_member's_sign": {"agree": 2, "disagree": 0}, "on_each_pair's_order": {"agree": 1, "disagree": 0}, "mean_difference": -1.08, "mean_absolute_difference_as_percent_of_the_mean_size": 47.5, "mean_absolute_difference_in_changes_between_members_as_percent_of_their_mean_size": 8.8}}}]}